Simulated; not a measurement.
{"formula": "SrB5O7F3", "space_group": "Cmc2_1", "property": "phonon spectrum", "method": {"name": "harmonic phonons by finite displacements in r²SCAN", "program": "The DFT code for the forces and phonopy 4.13 for the interpolation, with our own scripts for the force constants and sums", "known_error": "In our tests of r²SCAN on insulators without moments, the highest optical frequency at Γ, without any longitudinal shift, was typically 1.3% from the measured one (91 crystals) and the entropy at 298 K 1.2% (62), with nine in ten within about 6 and 4%, but one soft polar mode was 30% too low."}, "notes": ["The force constants are from frozen waves at 6 distinct wavevectors, on a superlattice that is at least 13 Å across.", "The LO–TO splitting is from Born charges and ε∞ found by perturbation theory with r²SCAN.", "The optical frequencies at Γ are without the shift of the longitudinal modes.", "The sums over the modes are given whether or not the crystal survives to each temperature, and leave out anharmonicity and thermal expansion.", "An instability between the calculated wavevectors could be missed, as could a weak one to a uniform strain.", "The Debye temperature is that of a Debye spectrum with the same mean frequency, and can lie far from the usual one, which rests on the sound waves.", "Wavevectors q are in the reciprocal axes of the conventional cell.", "The remaining notes are on the crystal's structure and ground state.", "The gap in r²SCAN is typically 20 to 30% too narrow, by our tests."], "caution": "Some of these results are doubtful; see the notes after them.", "structure": {"cell": {"a": 10.018, "b": 8.666, "c": 8.096}, "sites": [["Sr", "4a", 0, 0.2417, 0], ["B", "4a", 0, 0.1744, 0.3833], ["B", "8b", 0.1349, 0.3559, 0.5792], ["B", "8b", 0.2339, 0.2338, 0.3262], ["O", "4a", 0, 0.3082, 0.5037], ["O", "8b", 0.1145, 0.1765, 0.2761], ["O", "8b", 0.1493, 0.2881, 0.7417], ["O", "8b", 0.243, 0.3136, 0.471], ["F", "4a", 0, 0.0384, 0.481], ["F", "8b", 0.1316, 0.4806, 0.0928]], "relaxed_in": "r²SCAN", "starting_structure": "a calculated one from the Open Quantum Materials Database"}, "values": {"has_imaginary_modes": false, "highest_frequency_cm-1": 1510, "optical_frequencies_at_gamma_cm-1": [31, 86, 92, 106, 110, 114, 118, 135, 136, 149, 151, 157, 169, 171, 179, 181, 185, 206, 214, 232, 242, 281, 283, 290, 306, 311, 315, 319, 323, 334, 337, 390, 403, 416, 427, 432, 453, 471, 493, 499, 512, 526, 538, 559, 559, 566, 587, 588, 600, 613, 644, 670, 673, 674, 678, 697, 703, 729, 729, 784, 786, 796, 808, 811, 820, 842, 865, 876, 957, 961, 963, 993, 998, 1007, 1019, 1023, 1057, 1059, 1068, 1074, 1078, 1185, 1208, 1221, 1227, 1335, 1343, 1387, 1398, 1409, 1448, 1451, 1460], "highest_longitudinal_frequency_at_gamma_cm-1": 1492, "frequencies_at_zone_boundary_cm-1": {"q = (0, 0, 1/2)": [36, 36, 61, 61, 102, 102, 105, 105, 129, 129, 130, 130, 158, 158, 163, 163, 171, 171, 191, 191, 204, 204, 235, 235, 264, 264, 287, 287, 313, 313, 328, 328, 333, 333, 399, 399, 408, 408, 461, 461, 499, 499, 509, 509, 520, 520, 544, 544, 598, 598, 600, 600, 630, 630, 663, 663, 674, 674, 703, 703, 713, 713, 788, 788, 800, 800, 818, 818, 862, 862, 930, 930, 957, 957, 991, 991, 1012, 1012, 1057, 1057, 1068, 1068, 1114, 1114, 1212, 1212, 1214, 1214, 1369, 1369, 1399, 1399, 1430, 1430, 1464, 1464], "q = (1, 0, 0)": [51, 53, 71, 79, 86, 92, 92, 99, 110, 117, 143, 143, 148, 150, 153, 166, 168, 169, 174, 189, 201, 211, 232, 241, 279, 282, 289, 308, 313, 316, 320, 327, 329, 334, 389, 399, 417, 427, 433, 455, 473, 497, 502, 511, 530, 541, 556, 561, 565, 586, 588, 602, 612, 643, 663, 675, 679, 682, 686, 716, 726, 728, 784, 794, 809, 812, 818, 822, 858, 871, 881, 944, 967, 975, 978, 996, 1003, 1017, 1034, 1059, 1067, 1073, 1085, 1090, 1208, 1211, 1220, 1236, 1334, 1348, 1381, 1394, 1412, 1443, 1456, 1510], "q = (1/2, 1/2, 0)": [63, 70, 83, 91, 92, 95, 102, 105, 116, 127, 127, 135, 151, 152, 155, 164, 171, 176, 181, 188, 189, 192, 235, 238, 272, 274, 294, 297, 315, 316, 323, 324, 338, 341, 398, 399, 407, 408, 460, 460, 476, 481, 515, 515, 531, 533, 548, 548, 574, 576, 605, 606, 621, 622, 670, 671, 679, 681, 690, 699, 741, 742, 788, 795, 805, 807, 811, 820, 848, 849, 926, 942, 960, 963, 987, 1000, 1011, 1015, 1031, 1037, 1066, 1088, 1096, 1103, 1183, 1188, 1243, 1244, 1339, 1340, 1402, 1406, 1429, 1448, 1450, 1475], "q = (1, 0, 1/2)": [69, 69, 83, 83, 92, 92, 111, 111, 120, 120, 121, 121, 164, 164, 167, 167, 171, 171, 186, 186, 200, 200, 236, 236, 261, 261, 283, 283, 314, 314, 328, 328, 330, 330, 398, 398, 410, 410, 460, 460, 501, 501, 507, 507, 524, 524, 544, 544, 597, 597, 598, 598, 628, 628, 663, 663, 685, 685, 694, 694, 707, 707, 791, 791, 809, 809, 818, 818, 873, 873, 924, 924, 975, 975, 986, 986, 997, 997, 1048, 1048, 1065, 1065, 1094, 1094, 1210, 1210, 1225, 1225, 1371, 1371, 1398, 1398, 1400, 1400, 1483, 1483], "q = (1/2, 1/2, 1/2)": [77, 77, 81, 81, 88, 88, 104, 104, 120, 120, 136, 136, 152, 152, 159, 159, 178, 178, 181, 181, 207, 207, 241, 241, 264, 264, 277, 277, 316, 316, 328, 328, 338, 338, 396, 396, 417, 417, 452, 452, 492, 492, 504, 504, 536, 536, 548, 548, 580, 580, 610, 610, 625, 625, 668, 668, 678, 678, 697, 697, 710, 710, 794, 794, 806, 806, 818, 818, 867, 867, 928, 928, 962, 962, 993, 993, 1002, 1002, 1050, 1050, 1075, 1075, 1092, 1092, 1191, 1191, 1240, 1240, 1374, 1374, 1391, 1391, 1428, 1428, 1464, 1464]}, "dispersion_cm-1": {"(ζ, 0, 0)": {"ζ = 0": [0, 0, 0, 31, 86, 94, 106, 110, 114, 119, 135, 136, 149, 151, 157, 169, 171, "…", 1408, 1448, 1451, 1460, 1492], "ζ = 1/2*": [46, 54, 71, 81, 93, 94, 102, 105, 129, 130, 137, 142, 148, 149, 157, "…", 1404, 1429, 1440, 1453, 1503], "ζ = 1": [51, 53, 71, 79, 86, 92, 92, 99, 110, 117, 143, 143, 148, 150, 153, 167, "…", 1394, 1412, 1443, 1456, 1510]}, "(0, ζ, 0)": {"ζ = 0": [0, 0, 0, 31, 86, 92, 106, 110, 114, 118, 136, 136, 149, 157, 166, 169, 179, "…", 1398, 1409, 1448, 1458, 1475], "ζ = 1/2*": [22, 34, 63, 75, 93, 97, 104, 107, 108, 119, 133, 143, 146, 149, 151, "…", 1396, 1412, 1451, 1457, 1486], "ζ = 1": [51, 53, 71, 79, 86, 92, 92, 99, 110, 117, 143, 143, 148, 150, 153, 167, "…", 1394, 1412, 1443, 1456, 1510]}, "(0, 0, ζ)": {"ζ = 0": [0, 0, 0, 31, 87, 92, 106, 111, 114, 118, 135, 136, 149, 151, 157, 171, 178, "…", 1409, 1415, 1451, 1460, 1464], "ζ = 1/4*": [21, 36, 42, 56, 85, 97, 107, 112, 117, 122, 133, 135, 151, 155, 159, "…", 1405, 1419, 1443, 1463, 1464], "ζ = 1/2": [36, 36, 61, 61, 102, 102, 105, 105, 129, 129, 130, 130, 158, 158, 163, 163, 171, 171, 191, 191, 204, 204, 235, 235, 264, 264, 287, 287, 313, 313, "…", 1214, 1214, 1369, 1369, 1399, 1399, 1430, 1430, 1464, 1464]}}, "density_of_states": {"bin_width_cm-1": 100, "percent_of_modes": [6, 15, 7, 8, 7, 9, 9, 5, 6, 6, 8, 2, 3, 4, 4, 0]}, "mean_frequency_cm-1": 617, "mean_frequency_by_element_cm-1": {"Sr": 144, "B": 896, "O": 600, "F": 350}, "debye_temperature_of_the_mean_frequency_K": 1184, "widest_gap_cm-1": 77, "branch_groups": [{"branches": 22, "range_cm-1": [0, 216], "kinetic_energy_percent": {"O": 34, "F": 31, "Sr": 26}}, {"branches": 12, "range_cm-1": [230, 341], "kinetic_energy_percent": {"O": 48, "F": 40, "B": 11}}, {"branches": 20, "range_cm-1": [389, 644], "kinetic_energy_percent": {"O": 58, "F": 23, "B": 19}}, {"branches": 8, "range_cm-1": [658, 743], "kinetic_energy_percent": {"B": 51, "O": 43}}, {"branches": 6, "range_cm-1": [783, 835], "kinetic_energy_percent": {"O": 67, "B": 25}}, {"branches": 16, "range_cm-1": [842, 1149], "kinetic_energy_percent": {"B": 60, "O": 34}}, {"branches": 4, "range_cm-1": [1179, 1257], "kinetic_energy_percent": {"O": 50, "B": 49}}, {"branches": 8, "range_cm-1": [1334, 1510], "kinetic_energy_percent": {"B": 72, "O": 28}}], "zero_point_energy_meV_per_atom": 114.7, "vibrational_free_energy_meV_per_atom": {"50 K": 115, "100 K": 113, "200 K": 107, "298 K": 96, "600 K": 34, "1000 K": -96}, "vibrational_entropy_J_per_K_mol_atoms": {"50 K": 1.1, "100 K": 3.6, "200 K": 8.8, "298 K": 13.5, "600 K": 25.4, "1000 K": 36.5}, "isochoric_heat_capacity_J_per_K_mol_atoms": {"50 K": 2.2, "100 K": 5.3, "200 K": 10.0, "298 K": 13.7, "600 K": 20.1, "1000 K": 22.9}, "isochoric_specific_heat_at_298_K_J_per_g_K": 0.707, "mean_on_site_force_constant_N_per_m": {"Sr": 131, "B": 601, "O": 465, "F": 204}, "rms_displacement_along_one_axis_at_298_K_Å": null, "rms_displacement_along_one_axis_at_0_K_Å": null, "rms_displacement_by_axis_at_298_K_Å": null}, "ground_state": {"method": "r²SCAN", "program": "dft", "energy_above_hull_meV_per_atom": 0, "magnetic_order": "none"}, "notes_on_the_results": {"notes": ["No mode is imaginary at the wavevectors that were calculated. Between them the interpolation dips to 8i cm⁻¹ in a few modes, which is probably its own error. Calculated directly at q = (0, 1/4, 0), where it gave 8i, the lowest mode is 20 cm⁻¹.", "The zone's boundary is listed only where a wave doubles the cell. The softest mode there has 32% of its kinetic energy on O, 28% on Sr, 26% on F and 14% on B. F moves furthest.", "The displacements are unsettled and may be far off, and the sums at 50 to 200 K are less sure than the rest, since they rest on the longest waves, which the interpolation makes too soft.", "The dispersion's lines are in the reciprocal axes of the conventional cell, and run from Γ up to the wave that doubles the primitive cell. A point with * is interpolated, which is least sure for the lowest branches, and can make a real mode imaginary. At ζ = 0 the longitudinal modes have their shift for that direction. Here the interpolation may well make the lowest modes too soft. Only the lowest and the highest modes are listed, and … stands for the rest.", "The remaining notes are on the crystal's structure and ground state.", "The crystal's relaxation moved far from the starting structure."]}, "run_times": {"this_property": ["r²SCAN single point, 2 runs (32 atoms): 18 s (32 k-points) and 34 s (72 k-points) on 4 vCPUs (AMD EPYC).", "r²SCAN single point, 255 runs: from 7 s (32 atoms, 32 k-points) to 2.9 min (256 atoms, 9 k-points) on 16 vCPUs, summing to 2.0 h.", "r²SCAN DFPT permittivity and Born charges with their ground state (32 atoms, 32 k-points, further k-points of its own for the field's response): 20 s on 16 vCPUs (AMD EPYC).", "phonopy, phonon spectrum and thermal properties from given force constants (32 atoms): 8 s on 4 vCPUs (AMD EPYC).", "phonopy, phonon density of states from given force constants (32 atoms): 3 s on 4 vCPUs (AMD EPYC).", "phonopy, phonon dispersion from given force constants (32 atoms): 2 s on 4 vCPUs (AMD EPYC).", "Together these used 32 vCPU-hours."]}}